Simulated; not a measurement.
{"material": "amorphous Hf₆₄Si₃₀Ti₆ oxide", "nominal_atomic_percent": {"Hf": 21.33, "O": 66.67, "Si": 10.0, "Ti": 2.0}, "how_its_cells_were_made": "The learned potential PET-MAD-S 1.6 cooled 6 melts of about 100 atoms (starting temperature 4200 to 4400 K) at 92 to 97 K/ps, with its pressure corrected to DFT's, to 45% of their starting temperature, and then to 300 K in a few ps. VASP, in r²SCAN+rVV10 without spin, then relaxed each glass's atoms and volume at 0 K. Springs kept the hot anions from pairing. So fast a quench leaves more disorder than a real glass has, and the composition may really crystallise or unmix.", "cell": "Number 4 of 6. One cell's values scatter about the glass's.", "atoms_in_the_cell": {"Hf": 21, "O": 66, "Si": 10, "Ti": 2}, "structure": {"method": "A learned potential's quench, last relaxed in r²SCAN+rVV10 by our DFT code.", "cubic_cell_side_angstrom": 10.756, "positions_angstrom": {"Hf": [[1.24, 9.3, 3.55], [4.49, 8.42, 10.01], [7.93, 10.25, 1.29], [3.63, 2.39, 10.42], [0.6, 1.0, 0.58], [10.73, 3.67, 6.26], [5.24, 6.06, 6.91], [7.83, 4.49, 8.27], [4.6, 3.01, 6.8], [9.26, 10.28, 8.79], [9.29, 3.92, 2.83], [10.39, 6.47, 8.97], [4.81, 9.22, 4.82], [3.16, 1.44, 3.4], [6.49, 1.46, 3.64], [8.02, 7.0, 0.42], [1.97, 4.98, 3.51], [2.87, 8.13, 7.05], [5.19, 5.45, 10.64], [8.7, 6.14, 5.53], [5.72, 4.64, 3.32]], "O": [[6.52, 2.9, 7.5], [4.0, 1.15, 1.42], [0.16, 4.75, 9.87], [9.53, 7.89, 5.47], [5.33, 7.74, 3.06], [0.56, 1.86, 5.91], [1.88, 7.16, 2.91], [6.46, 5.64, 1.38], [9.66, 1.28, 9.91], [5.87, 5.07, 8.75], [3.82, 9.15, 1.15], [7.74, 0.55, 7.99], [8.92, 2.86, 7.22], [9.86, 0.13, 1.72], [10.54, 8.27, 2.53], [6.79, 8.74, 4.77], [1.39, 4.79, 5.36], [9.22, 4.35, 4.9], [4.76, 3.67, 0.6], [7.14, 1.55, 5.49], [4.35, 7.28, 8.3], [7.3, 6.25, 3.96], [10.19, 8.26, 8.01], [5.19, 10.34, 10.27], [3.22, 2.03, 5.79], [3.93, 5.58, 2.97], [8.09, 0.25, 3.31], [0.0, 5.33, 3.22], [9.82, 2.83, 1.07], [9.67, 5.37, 7.28], [1.28, 3.66, 7.8], [4.88, 2.8, 3.44], [2.67, 9.04, 8.96], [4.08, 2.34, 8.55], [5.38, 4.56, 5.42], [4.13, 7.24, 5.7], [3.27, 8.97, 3.58], [10.27, 7.28, 0.06], [2.15, 3.05, 3.15], [2.44, 0.66, 10.18], [2.16, 0.16, 4.75], [4.88, 0.4, 4.24], [7.34, 3.36, 3.06], [4.01, 9.63, 6.57], [9.05, 5.71, 1.62], [10.43, 10.3, 4.28], [6.18, 7.45, 10.33], [1.61, 0.22, 2.22], [7.73, 8.28, 2.15], [3.78, 6.83, 0.45], [2.77, 4.57, 9.75], [1.19, 8.63, 5.91], [8.36, 9.23, 10.36], [1.66, 6.38, 8.06], [7.23, 6.07, 6.82], [1.9, 0.33, 7.54], [9.96, 2.15, 3.55], [1.52, 5.31, 1.28], [7.56, 1.37, 0.7], [0.43, 10.24, 9.72], [3.63, 4.75, 7.27], [8.0, 3.49, 9.95], [6.03, 10.49, 2.05], [9.92, 10.33, 6.88], [8.42, 6.12, 9.41], [1.66, 2.8, 0.34]], "Si": [[4.74, 10.5, 1.06], [7.67, 1.82, 7.0], [10.39, 8.85, 6.45], [1.91, 1.05, 6.08], [9.69, 0.59, 3.36], [1.89, 10.45, 9.02], [1.41, 4.38, 0.01], [8.68, 2.31, 0.0], [6.9, 7.78, 3.47], [2.26, 4.86, 8.15]], "Ti": [[3.63, 7.44, 2.32], [0.02, 6.67, 1.81]]}}, "density": {"method": "The volume that VASP's r²SCAN+rVV10 gave after the learned potential's quench.", "known_error": "It was 4% from the measured density (root mean square) in 45 oxide glasses and dense films.", "g_per_cm3": 6.91}, "thermal_conductivity": {"method": "Calculated by the harmonic theory of Allen and Feldman, in r²SCAN+rVV10 without spin, by our plane-wave PAW DFT code. That relaxed the cell's atoms again at its volume, to 0.003 eV/Å, and found its force constants by perturbation theory, at 500 eV and Γ. They were interpolated to 4×4×4 wavevectors, with the long-ranged forces of the Born charges. A mode's diffusivity sums its couplings to the others by the heat flux, and we gave that sum's delta function a Gaussian's standard deviation of 1.2 meV, which is four spacings of the lower half of the modes. The modes have Bose–Einstein statistics, and the structure is frozen at every temperature. Anharmonicity, the long free paths of sound waves, any electrons' heat and a film's interfaces are left out.", "known_error": "It usually reads low, and it failed its check on films. For about 55 bulk oxide glasses at room temperature, it gave a median 0.8 of the measured value, and 0.65 to 1.1 for eight in ten. About a quarter of those were measured as diffusivities, which we multiplied by our own heat capacities. For 19 oxide and nitride films the median was 0.8 too, but that range was 0.5 to 1.6, and it predicted the changes between one laboratory's films no better than assuming none. In–Zn and In–Ga–Zn oxides read 0.45 to 0.75, and no oxide of Hf or Zr could be checked. Other temperatures are nearly unchecked, and the cold values can be much lower still, as Si₃N₄'s was at 100 K.", "at_300_k_w_per_m_k": 0.648, "along_x_y_and_z_at_300_k_w_per_m_k": [0.671, 0.614, 0.661], "by_temperature_w_per_m_k": {"100 K": 0.326, "150 K": 0.443, "200 K": 0.532, "250 K": 0.599, "300 K": 0.648, "400 K": 0.713, "500 K": 0.752, "600 K": 0.776}}, "dielectric_response": {"method": "Perturbation theory in r²SCAN+rVV10 by our DFT code, on a shifted 2×2×2 mesh, with the ions' part from the harmonic modes at Γ. One soft mode can dominate that part in a cell.", "known_error": "These weren't themselves checked against measurements. In 356 oxide cells both constants were a median 2% above those of a method in VASP, whose static constant erred by about 25% against measured oxides. That one was 1.6 to 1.8 times too high for five of nine films with much La or Zr, and only 0.4 to 0.6 of the four highest measured constants, those of Nb₂O₅, SrTa₂O₆, LaLuO₃ and a bismuth borate.", "electronic_dielectric_constant": 3.73, "static_dielectric_constant": 14.3, "mean_born_charges_e": {"Hf": 4.88, "O": -2.23, "Si": 3.55, "Ti": 4.48}}, "run_times": ["r²SCAN+rVV10 relaxation, perturbation theory with a field and Allen–Feldman sums in our DFT code (99 atoms): 724 s on 16 vCPUs (AMD EPYC)."]}